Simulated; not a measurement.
{"formula": "CaRh3Si2", "space_group": "Imma", "property": "optical response and colour of a metal", "method": {"name": "r²SCAN", "program": "dft", "known_error": "In our tests on 21 metals, its reflectance near 633 nm missed the measured one by 4 percentage points in the median, but by 19 to 28 in copper, TiN and AuAl₂, and in an earlier test by 38 in VN."}, "notes": ["The spectrum is that of independent particles, without local fields or spin–orbit coupling. The free electrons' damping isn't calculated, but taken as 0.1 eV. The transitions between bands are smeared by 0.1 eV, and their lifetimes, which would smooth peaks and dips, are left out.", "A reflectance is a flat surface's at normal incidence, and the colour is that of its mirror reflection in daylight. They and ε are means over polarisations. The film is free-standing and has that mean ε, and the sunlight is AM1.5G. The sphere is far smaller than the wavelength, and a value for a range is a mean over photon energy.", "The lowest plasmon is taken as the first energy at which ε₁ rises through zero with an ε₂ under 2, or under 5 if that zero is sharp. The strongest peak of energy loss can lie far higher. Over 8 eV ε₁ often grazes zero, so the plasmon can be many eV wide, and another zero could have counted. Its energy hasn't been tested against measurement."], "caution": "The crystal's structure or ground state is in some doubt; see the notes after the results.", "values": {"unscreened_plasma_energy_of_free_electrons_eV": 4.4, "least_unscreened_plasma_energy_over_polarisations_eV": 2.12, "polarisation_of_plasmon_and_onset": "along a", "lowest_plasmon_eV": 18.41, "interband_onset_eV": null, "reflectance_percent": {"450 nm": 45, "550 nm": 51, "633 nm": 52, "650 nm": 53}, "permittivity_at_633_nm": {"ε1": -0.97, "ε2": 15}, "interband_ε2": {"0.5 eV": 30, "0.75 eV": 20, "1 eV": 26, "1.25 eV": 21, "1.5 eV": 24, "2 eV": 15, "3 eV": 8.7, "5 eV": 7.6}, "plasmonic_quality_−ε1/ε2_at_633_nm": 0.07, "colour_CIELAB": {"L*": 76, "a*": -3, "b*": 5, "C*": 6}, "sunlight_absorbed_by_an_opaque_piece_percent": 44, "daylight_through_a_10_nm_film_percent": 30, "width_of_hyperbolic_range_eV": 0.0, "absorption_of_a_small_sphere_in_water_um2_per_um3": {"400 to 700 nm": 22, "700 to 1350 nm": 5.0}, "mean_interband_ε2_from_800_to_2500_nm": 23}, "structure": {"cell": {"a": 7.028, "b": 9.691, "c": 5.592}, "sites": [["Ca", "4e", 0, 0.25, 0.7188], ["Rh", "4c", 0.25, 0.25, 0.25], ["Rh", "8f", 0.2844, 0, 0], ["Si", "8h", 0, 0.0775, 0.198]], "relaxed_in": "r²SCAN", "starting_structure": "a calculated one, made by putting other elements into a structure from the Materials Project or the Crystallography Open Database and relaxing it with the learned potential PET-OMat"}, "ground_state": {"method": "r²SCAN", "program": "dft", "energy_above_hull_meV_per_atom": 0, "magnetic_order": "none"}, "notes_on_the_results": {"notes": ["The DFT code found the electrons' ground state again for the spectrum, with its own PAW datasets, at the structure that an earlier build had relaxed. The spectrum's ε₁ includes, at each photon energy, the part from the empty bands above those that are summed, and from the atoms' cores where their datasets allow that.", "The free electrons' plasma energy is 4.40 eV (6.8 along a, 2.6 along b and 2.1 along c). The plasmon is given for light polarised along a, where the crystal conducts best. That polarisation's ε₁ first rises through zero at 2.08 eV, but with an ε₂ of 9.3 that is too damped to count as a plasmon. The lowest zero that is sharp, or has little loss, is the plasmon at 18.41 eV.", "Up to 8 eV, the mean ε₂ of the transitions between bands has a local peak of 7.7 at 5.0 eV. For light polarised along a, the ε₂ of the transitions between bands is already over 1 at 0.3 eV, the lowest energy that is looked at, so no onset is given. A clear window, in which it stays under 1 just above the plasmon, is looked for only where the plasmon lies under 5 eV.", "At 633 nm, by axis, ε is −4.2 + 8.9i along a, −1.7 + 17i along b and 2.9 + 19i along c. Depending on the polarisation, it reflects 53% along a, 53% along b and 50% along c, a contrast of 3 points.", "The absorption of a small sphere of it in water has no strong, clear peak between 0.5 and 5 eV, but rises to 48 μm² per μm³ by 5 eV. The sphere's plasmon needs ε₁ near −3.5 and a small ε₂.", "From 2.94 eV to 4.55 eV, ε₁ is negative for one polarisation and positive for another, and that is the widest of several such stretches. But to count as hyperbolic it has to be larger in size than ε₂ in both, and no such range is 0.05 eV wide. Within that stretch it comes nearest at 3.84 eV, where ε is −3.3 + 8.4i along a, 2.8 + 5.8i along b and 3.0 + 4.9i along c.", "The remaining notes are on the crystal's structure and ground state.", "Learned potentials relaxed some other structures of this formula and put them higher, and DFT didn't calculate them, so one may still be lower."]}, "run_times": {"this_property": ["r²SCAN single point with independent-particle optics (12 atoms, 360 k-points, 99 empty bands, k·p interpolation between the k-points): 36 s on 16 vCPUs (Intel Xeon)."]}}